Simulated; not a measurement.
{"material": "amorphous SiO₂/largely crystalline HfO₂ with an oxide layer of 50% Dy and 50% La, at 3.6×10¹⁴ cations/cm²", "family": "thinner and thicker dipole layers between amorphous silica and largely crystalline hafnia", "design": {"dopant": "La", "codopant": "Dy", "share": 50, "cations": 4}, "added_cations_1e14_per_cm2": {"Dy": 1.81, "La": 1.81}, "method": "Learned potentials made this structure. NEP89 quenched the two films, and PET-MAD relaxed them, and then, with every mass set to 25 u, melted the middle of the stack at 5000 K, held it at 3200 K for 4.5 ps, cooled it to 1400 K in 9 ps and then to 100 K, and relaxed it. r²SCAN in our DFT code at 500 eV (PAW, Γ point, dipole correction) then relaxed it for up to 12 steps, towards 0.12 eV/Å. Atoms tagged 0 stayed where the potentials put them, and those tagged 2 moved as one body. The undoped stacks' and crystalline oxides' values were calculated beforehand in our DFT code, with the same PAW files. A threshold shift is the vacuum step of a blank, which is the same stack with a layer of HfO₂, less this stack's. The learned potential is poor for open 4f shells, so it melted Y in place of Dy, and only the DFT relaxation tells the two apart. There Dy is trivalent, with its 4f electrons held in the core, so their levels are left out of the gap. The blank's layer has as many cations as this one. What HSE06 adds to the blank is taken from a blank with eight. No cell was tested for whether bonds still join the silica to the hafnia.", "check_against_measurements": "At this dose the method failed its check. With La, Al and Y, mean shifts from the blank were 0.165 V off, where predicting no shift gives 0.166, though the three came out in the measured order. From the stack with no layer, which wasn't the check's zero, they were 0.05 V off. The measured values were interpolated or scaled from other doses, and the other elements and quantities are unchecked at this one. Measured with Dy alone, in other stacks: about −0.25 V from a 1 nm cap, of which an unknown share reached the interface (Van Elshocht et al., Journal of Vacuum Science and Technology B 27, 209, 2009). Measured with La alone, in other stacks: −55 mV for each 10¹⁴/cm² (Suarez-Segovia et al., IEEE Electron Device Letters), and −0.35 V from a cap of unknown dose (Sato et al., VLSI Symposium 2008).", "limits": "There is no silicon channel, gate metal or fixed charge, and the layer was put at the interface by hand. The potentials have no explicit long-range electrostatics. PET-MAD's energies favour large dipoles more than r²SCAN's do, so it probably exaggerates differences between layers. The slab's free faces can set its gap. The melt's height is fixed by an assumed volume for each oxide, which the added thickness mostly repeats.", "note": "This is one small glass. Its step scatters from glass to glass by 0.6 to 1.2 V, depending on the layer, so only the mean of many is a prediction. A state's shares are as our DFT code divides it among the atoms, and another division would give other shares.", "caution": "Some of these results are doubtful; see the notes after them.", "zero_of_the_shifts": "The blank only adds HfO₂ to HfO₂, which should shift nothing, yet its vacuum step lies 0.21 ± 0.05 V from that of the stack with no layer, for an unknown cause. So the zero of these shifts is unsure by about that much, and those from the blank were mostly more negative than the measured ones.", "threshold_shift_of_all_cells_V": {"mean": -0.312, "standard_error": 0.072, "cells": 128, "mean_from_the_stack_with_no_layer": -0.099}, "r2SCAN": {"vacuum_step_hafnia_less_silica_eV": -0.751, "slab_gap_eV": 4.456, "highest_filled_state_shares": {"O": 0.95, "Si": 0.0, "Hf": 0.05, "La": 0.0, "Dy": 0.0}, "lowest_empty_state_shares": {"O": 0.41, "Si": 0.0, "Hf": 0.57, "La": 0.02, "Dy": 0.0}, "threshold_shift_V": -0.52, "largest_force_left_eV_per_angstrom": 0.064, "dopants": {"Dy": {"effective_coordination_number": 4.84, "oxygen_bond_angstrom": 2.257, "share_of_its_oxygens_on_Si": 0.8, "share_of_its_oxygens_on_Hf": 0.3}, "La": {"effective_coordination_number": 5.27, "oxygen_bond_angstrom": 2.392, "share_of_its_oxygens_on_Si": 0.3, "share_of_its_oxygens_on_Hf": 0.7}}, "Si_O_Si_bridges": 42, "oxygens_on_one_Si": 12, "O_O_bonds": 0}, "structure_from_the_learned_potentials": {"cell_angstrom": [10.5, 10.5, 28.0], "elements": "O Si O O O Si Si Si Si O O Si O O O O Si O O O O O O Si O Si O O O O O Si O O O O Si O O Si O O Si O Si Si O O O Si Si Si Si O Si Si O Si O O O Si Si O O O O O O O O O O Hf O O O Hf Hf Hf O O O Hf O O O O Hf Hf Hf Hf O Hf Hf O O O O O Hf Hf O O O Hf Hf Hf O O O O O O O Hf O O O O O O O Hf O O Hf Hf Hf O O Hf O O O O Hf O O O O O O Hf O La O O La O O Dy Dy O", "tags": "1001110111111100000110001101011101111010101110000101000111010000011100012222111221212111111121221122212122212222111211122112121221112211221122121111111111", "positions_angstrom": [[4.6, 10.415, 11.882], [4.524, 10.298, 5.81], [1.972, 4.996, 6.356], [3.093, 10.327, 9.764], [2.531, 6.155, 11.964], [3.835, 5.096, 12.104], [3.104, 3.962, 6.926], [9.561, 8.282, 13.389], [5.844, 9.605, 11.15], [0.882, 7.956, 10.515], [9.347, 9.345, 12.143], [1.685, 1.612, 13.285], [3.112, 1.235, 14.024], [9.02, 3.815, 10.936], [4.598, 0.019, 7.448], [3.506, 0.895, 5.147], [0.924, 6.164, 6.821], [7.426, 4.479, 6.203], [9.435, 8.549, 8.52], [0.584, 7.571, 13.131], [7.059, 0.018, 11.596], [1.912, 10.171, 6.752], [0.801, 6.593, 8.39], [9.848, 1.529, 6.154], [9.065, 1.532, 12.132], [7.8, 3.326, 15.847], [3.828, 8.836, 5.586], [6.763, 2.859, 12.174], [4.62, 3.964, 6.259], [3.812, 4.076, 13.308], [5.004, 6.389, 9.653], [10.354, 7.45, 9.366], [3.237, 8.404, 8.105], [5.321, 1.222, 15.391], [8.649, 6.958, 13.412], [5.209, 6.021, 12.345], [3.013, 10.283, 11.378], [7.57, 10.186, 7.403], [8.736, 3.958, 13.486], [2.565, 8.672, 6.63], [1.217, 3.134, 13.319], [9.697, 3.078, 6.561], [8.354, 3.028, 12.211], [6.275, 8.077, 11.486], [5.95, 6.581, 10.985], [2.15, 1.126, 6.03], [9.974, 0.565, 7.467], [9.91, 5.659, 6.437], [6.497, 2.114, 6.79], [4.699, 4.81, 9.245], [7.138, 0.727, 6.22], [8.667, 0.14, 11.424], [8.919, 4.444, 6.909], [8.658, 4.427, 8.528], [4.135, 9.626, 8.733], [8.558, 5.038, 10.024], [5.492, 9.421, 9.574], [1.664, 7.579, 11.895], [6.092, 4.233, 8.405], [2.02, 0.972, 11.792], [2.488, 2.455, 6.926], [8.942, 10.105, 8.286], [6.124, 3.7, 6.862], [1.508, 7.546, 6.147], [8.492, 1.073, 5.375], [7.165, 5.59, 10.662], [8.886, 0.175, 9.81], [9.42, 6.395, 10.127], [3.309, 4.565, 8.391], [6.03, 0.002, 5.274], [0.724, 1.404, 5.297], [4.223, 4.253, 10.72], [3.577, 2.67, 21.035], [5.327, 3.786, 21.316], [0.081, 5.196, 20.835], [5.321, 5.157, 22.785], [1.961, 4.044, 19.113], [7.199, 0.127, 18.82], [1.935, 2.72, 17.506], [7.08, 1.203, 22.426], [7.078, 10.446, 20.844], [8.772, 4.076, 19.241], [1.826, 10.407, 22.798], [7.109, 4.997, 18.719], [7.075, 7.92, 21.027], [10.251, 9.601, 17.156], [2.369, 6.619, 17.951], [8.315, 6.592, 18.363], [3.691, 5.269, 18.638], [3.601, 0.095, 18.775], [0.017, 0.355, 18.775], [3.668, 10.267, 15.422], [3.566, 5.197, 20.835], [9.921, 0.468, 15.522], [8.831, 3.785, 21.319], [8.824, 5.16, 22.786], [0.527, 0.741, 13.997], [3.712, 3.849, 17.1], [8.833, 10.407, 22.796], [5.328, 10.408, 22.799], [5.325, 9.038, 21.326], [5.191, 2.478, 16.911], [3.574, 10.446, 20.842], [8.772, 1.282, 18.721], [0.08, 2.67, 21.037], [3.571, 6.448, 22.42], [1.828, 3.787, 21.323], [1.589, 8.353, 17.189], [0.079, 10.448, 20.838], [0.074, 7.922, 21.03], [5.331, 2.35, 22.846], [1.82, 7.6, 22.85], [3.33, 1.238, 16.975], [7.134, 7.207, 16.029], [7.151, 9.52, 17.134], [3.579, 1.201, 22.426], [3.665, 9.178, 17.331], [10.495, 7.117, 16.716], [5.37, 9.259, 19.178], [1.83, 2.35, 22.853], [5.326, 7.598, 22.848], [5.33, 6.376, 18.0], [5.416, 1.242, 18.485], [7.073, 6.45, 22.415], [8.626, 4.728, 15.875], [7.07, 5.196, 20.831], [5.567, 8.202, 17.051], [8.826, 9.038, 21.322], [0.08, 1.199, 22.426], [1.721, 9.296, 19.045], [9.316, 9.083, 14.801], [8.715, 8.078, 17.098], [7.082, 2.671, 21.032], [8.821, 7.6, 22.847], [6.363, 3.626, 15.024], [1.868, 1.35, 19.08], [1.824, 9.038, 21.323], [3.573, 7.921, 21.036], [5.323, 4.057, 19.239], [0.871, 4.107, 16.525], [1.824, 5.158, 22.797], [8.829, 2.351, 22.853], [8.8, 9.205, 19.18], [0.074, 6.452, 22.42], [4.922, 8.752, 15.242], [0.23, 4.799, 14.417], [8.506, 1.904, 15.545], [2.673, 8.838, 12.042], [0.009, 5.388, 18.362], [1.919, 9.31, 15.49], [7.039, 3.323, 17.347], [7.194, 5.775, 14.365], [5.155, 2.374, 13.47], [0.446, 1.45, 16.956]]}, "structure_after_r2SCAN": {"cell_angstrom": [10.5, 10.5, 28.0], "elements": "O Si O O O Si Si Si Si O O Si O O O O Si O O O O O O Si O Si O O O O O Si O O O O Si O O Si O O Si O Si Si O O O Si Si Si Si O Si Si O Si O O O Si Si O O O O O O O O O O Hf O O O Hf Hf Hf O O O Hf O O O O Hf Hf Hf Hf O Hf Hf O O O O O Hf Hf O O O Hf Hf Hf O O O O O O O Hf O O O O O O O Hf O O Hf Hf Hf O O Hf O O O O Hf O O O O O O Hf O La O O La O O Dy Dy O", "tags": "1001110111111100000110001101011101111010101110000101000111010000011100012222111221212111111121221122212122212222111211122112121221112211221122121111111111", "positions_angstrom": [[4.598, 10.396, 11.867], [4.524, 10.298, 5.81], [1.972, 4.996, 6.356], [3.096, 10.329, 9.748], [2.575, 6.097, 11.926], [3.853, 5.01, 12.093], [3.104, 3.962, 6.926], [9.536, 8.113, 13.253], [5.836, 9.561, 11.148], [0.919, 7.935, 10.484], [9.328, 9.233, 12.052], [1.668, 1.473, 13.261], [3.099, 1.086, 13.973], [9.05, 3.78, 10.908], [4.598, 0.019, 7.448], [3.506, 0.895, 5.147], [0.924, 6.164, 6.821], [7.426, 4.479, 6.203], [9.435, 8.549, 8.52], [0.583, 7.465, 13.042], [7.058, -0.049, 11.608], [1.912, 10.171, 6.752], [0.801, 6.593, 8.39], [9.848, 1.529, 6.154], [9.077, 1.461, 12.1], [7.825, 3.114, 15.672], [3.828, 8.836, 5.586], [6.76, 2.78, 12.04], [4.62, 3.964, 6.259], [3.829, 3.965, 13.271], [4.996, 6.358, 9.663], [10.356, 7.449, 9.363], [3.237, 8.404, 8.105], [5.386, 0.989, 15.205], [8.645, 6.778, 13.225], [5.238, 5.921, 12.345], [3.01, 10.238, 11.358], [7.57, 10.186, 7.403], [8.693, 3.858, 13.429], [2.565, 8.672, 6.63], [1.192, 2.986, 13.327], [9.697, 3.078, 6.561], [8.347, 2.946, 12.134], [6.222, 8.029, 11.492], [5.95, 6.527, 10.989], [2.15, 1.126, 6.03], [9.974, 0.565, 7.467], [9.91, 5.659, 6.437], [6.497, 2.114, 6.79], [4.699, 4.783, 9.243], [7.138, 0.727, 6.22], [8.662, 0.071, 11.405], [8.919, 4.444, 6.909], [8.658, 4.427, 8.528], [4.135, 9.626, 8.733], [8.578, 5.023, 10.027], [5.49, 9.398, 9.569], [1.701, 7.513, 11.852], [6.092, 4.233, 8.405], [1.993, 0.909, 11.738], [2.488, 2.455, 6.926], [8.942, 10.105, 8.286], [6.124, 3.7, 6.862], [1.508, 7.546, 6.147], [8.492, 1.073, 5.375], [7.178, 5.558, 10.663], [8.857, 0.171, 9.796], [9.421, 6.392, 10.12], [3.309, 4.565, 8.391], [6.03, 0.002, 5.274], [0.724, 1.404, 5.297], [4.242, 4.188, 10.699], [3.653, 2.327, 20.831], [5.403, 3.444, 21.112], [0.156, 4.854, 20.63], [5.397, 4.815, 22.581], [2.033, 3.727, 18.925], [7.274, -0.173, 18.63], [1.992, 2.424, 17.323], [7.156, 0.861, 22.222], [7.154, 10.104, 20.64], [8.84, 3.77, 19.038], [1.902, 10.064, 22.594], [7.189, 4.696, 18.507], [7.151, 7.578, 20.822], [10.354, 9.29, 16.955], [2.453, 6.321, 17.743], [8.386, 6.307, 18.183], [3.768, 4.962, 18.438], [3.661, -0.215, 18.585], [0.098, 0.025, 18.59], [3.732, 9.994, 15.239], [3.642, 4.855, 20.63], [9.898, 0.237, 15.395], [8.907, 3.442, 21.115], [8.9, 4.817, 22.582], [0.534, 0.515, 13.902], [3.759, 3.554, 16.905], [8.909, 10.065, 22.592], [5.404, 10.065, 22.595], [5.401, 8.695, 21.122], [5.243, 2.187, 16.766], [3.65, 10.103, 20.638], [8.851, 0.96, 18.502], [0.156, 2.328, 20.833], [3.647, 6.106, 22.216], [1.904, 3.445, 21.118], [1.667, 8.045, 16.956], [0.155, 10.105, 20.634], [0.15, 7.579, 20.826], [5.407, 2.007, 22.641], [1.896, 7.258, 22.645], [3.398, 0.941, 16.806], [7.192, 6.932, 15.856], [7.233, 9.233, 16.946], [3.655, 0.858, 22.222], [3.725, 8.893, 17.127], [10.561, 6.799, 16.463], [5.448, 8.916, 18.963], [1.906, 2.007, 22.649], [5.401, 7.255, 22.644], [5.396, 6.061, 17.786], [5.484, 0.912, 18.312], [7.148, 6.108, 22.211], [8.623, 4.525, 15.806], [7.146, 4.854, 20.626], [5.638, 7.922, 16.875], [8.902, 8.696, 21.118], [0.156, 0.856, 22.222], [1.791, 8.968, 18.839], [9.284, 8.86, 14.681], [8.789, 7.782, 16.909], [7.158, 2.328, 20.828], [8.897, 7.257, 22.642], [6.382, 3.429, 14.87], [1.943, 1.034, 18.9], [1.899, 8.696, 21.119], [3.649, 7.578, 20.831], [5.393, 3.737, 19.023], [0.906, 3.826, 16.386], [1.9, 4.816, 22.592], [8.905, 2.008, 22.648], [8.887, 8.897, 18.976], [0.15, 6.109, 22.215], [5.024, 8.51, 15.062], [0.218, 4.696, 14.381], [8.544, 1.71, 15.335], [2.714, 8.774, 12.006], [0.08, 5.102, 18.2], [2.036, 8.957, 15.245], [7.09, 3.003, 17.17], [7.176, 5.57, 14.175], [5.154, 2.219, 13.346], [0.501, 1.156, 16.79]]}, "notes_on_the_results": {"known_limit": "Where our DFT code holds a lanthanide's 4f shell in the core, it uses pslibrary's PAW files with an added f projector. That projector was set by agreement with VASP, so a repeat in VASP isn't wholly independent. "}, "run_times": ["melt and quench of 2 cells with the learned potential PET-MAD, 64 runs (154 atoms): 1,974 to 5,751 s each on 4 vCPUs (AMD EPYC, Intel Xeon).", "r²SCAN relaxation in our DFT code, 128 runs (154 atoms): 101 to 719 s each on 16 vCPUs (AMD EPYC, Intel Xeon).", "HSE06 single point in our DFT code, 4 runs (154 atoms): 476 to 935 s each on 16 vCPUs (AMD EPYC, Intel Xeon)."]}